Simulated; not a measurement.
{"formula": "ZrRh2Ir", "space_group": "P4/mmm", "property": "Mössbauer parameters", "of": {"nucleus": "193Ir"}, "method": {"name": "r²SCAN", "program": "dft", "known_error": "These runs use's own PAW data, which differ from the ground state's."}, "notes": ["Spin–orbit coupling is left out, which can move the gradients at and beside Ir. In our tests it moved some heavy elements' by next to nothing, and Bi's in Bi₂Se₃ by over half."], "structure": {"cell": {"a": 3.937, "c": 3.94}, "sites": [["Zr", "1a", 0, 0, 0], ["Rh", "2e", 0, 0.5, 0.5], ["Ir", "1c", 0.5, 0.5, 0]], "relaxed_in": "r²SCAN", "starting_structure": "a calculated one from the Alexandria database"}, "values": {"sites": {"Ir": {"isomer_shift_mm_per_s": 1.02, "quadrupole_splitting_mm_per_s": -1.49, "Vzz_1e21_V_per_m2": -9.67, "asymmetry": 0, "Vzz_axis": "along c"}}}, "ground_state": {"method": "r²SCAN", "program": "dft", "energy_above_hull_meV_per_atom": 2, "magnetic_order": "none"}, "notes_on_the_results": {"notes": ["The parameters are for atoms at rest. Velocities are for the γ ray of 73 keV. The splitting has the sign of eQVzz, for the ground level's tabulated quadrupole moment Q of +751 mb (Stone, IAEA, INDC(NDS)-0833, 2021).", "By Löwdin's projections in the DFT code, Ir's d orbitals hold 7.95 electrons, and dxy + dx²−y² − (dxz + dyz)/2 − dz² is +0.07, with z along the axis of Vzz. These counts move charge from anions to cations, so they compare only between sites with like neighbours, and to about 0.03 electron. A positive imbalance makes Vzz more positive, but uneven p orbitals, which aren't counted, often outweigh it.", "The isomer shift is against Ir metal, from the density at the nucleus by a straight line that is fitted to the measured shifts of 7 sites. So few sites make the known error itself unsure, and five of them are complex ions, which we calculated in salts of our own choice."]}, "run_times": {"this_property": ["r²SCAN single point with electric field gradients (4 atoms, 15,680 k-points): 45 s on 4 vCPUs (Intel Xeon).", "r²SCAN single point with electric field gradients on a coarser k-mesh as a check (4 atoms, 6,300 k-points): 61 s on 4 vCPUs (Intel Xeon).", "r²SCAN single point (4 atoms, 3,528 k-points): 20 s on 4 vCPUs (AMD EPYC).", "Together these used 8.4 vCPU-minutes."]}}